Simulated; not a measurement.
{"formula": "SrPbF4", "space_group": "P4/mmm", "property": "refractive index and optical absorption", "method": {"name": "r²SCAN with spin–orbit coupling, by independent particles, with the shift that would give HSE06's gap without the coupling, and without excitons, local fields or phonons", "program": "dft", "known_error": "In our tests it missed 15 measured gaps of compounds of Tl, Pb or Bi by 0.4 eV on average, mostly too low, and eight refractive indices were 4% too high."}, "notes": ["Each transition is smeared by 0.1 eV, which limits how well an onset is placed.", "In our tests on five halides of Tl or Pb, HSE06's gap with the coupling was 0.4 to 1.0 eV narrower than the measured one.", "The remaining notes are on the crystal's structure and ground state.", "Without spin–orbit coupling, the gap in r²SCAN of a halide of Tl or Pb is typically about 10% too narrow.", "With spin–orbit coupling a gap in r²SCAN is usually too narrow, so it needn't be nearer the real one than the gap without."], "values": {"refractive_index_at_long_wavelengths": 1.66, "electronic_permittivity": 2.75, "refractive_index_at_589_nm": 1.68, "birefringence_at_long_wavelengths": 0.001, "birefringence_at_589_nm": 0.002, "abbe_number": 41, "onset_of_direct_absorption_at_1_per_μm_eV": 6.08, "onset_above_band_gap_eV": 0.83, "onset_of_direct_absorption_at_10_per_μm_eV": 6.12, "direct_absorption_at_589_nm_per_μm": 0, "efficiency_of_an_ideal_solar_cell_0.5_μm_thick_by_direct_absorption_percent": 0.0}, "structure": {"cell": {"a": 4.138, "c": 5.864}, "sites": [["Sr", "1a", 0, 0, 0], ["Pb", "1d", 0.5, 0.5, 0.5], ["F", "4i", 0, 0.5, 0.2442]], "relaxed_in": "r²SCAN", "starting_structure": "a calculated one from the Open Quantum Materials Database"}, "ground_state": {"method": "r²SCAN", "program": "dft", "energy_above_hull_meV_per_atom": 0, "magnetic_order": "none"}, "notes_on_the_results": {"notes": ["Every transition is moved up by 0.98 eV, which without the coupling would make the least direct gap 6.43 eV, as in HSE06. The coupling narrows r²SCAN's least direct gap by 0.35 eV, to 5.09 eV, which the shift makes 6.08 eV. It narrows r²SCAN's band gap by 0.36 eV, and the same change turns the 5.61 eV in HSE06 into 5.25 eV.", "Up to 13 eV, the mean ε₂, smoothed by 0.1 eV, has peaks of 4.6 at 6.4 eV, 4.9 at 8.1 eV, 3.7 at 9.7 eV and 1.5 at 12.2 eV.", "Without the coupling, by the same functional and shift, absorption would reach 1 per μm at 6.43 eV, which is 0.82 eV above its band gap of 5.61 eV; the index at 589 nm would be 1.66; the Abbe number would be 47.2; a film's efficiency would be 0.0%."]}, "run_times": {"this_property": ["r²SCAN single point, 2 runs (6 atoms): 7 s (96 k-points) and 8 s (392 k-points) on 4 vCPUs (Intel Xeon).", "HSE06 single point with band energies (6 atoms, 64 k-points, bands at 2 k-points): 7 s on 16 vCPUs (Intel Xeon).", "r²SCAN+SOC single point with band energies (6 atoms, 96 k-points, with a search for the band edges over many further k-points): 7 s on 16 vCPUs (Intel Xeon).", "r²SCAN+SOC single point with independent-particle optics (6 atoms, 245 k-points, 52,920-point k-mesh for the optics, 106 bands): 16 min on 16 vCPUs (Intel Xeon).", "r²SCAN single point with independent-particle optics (6 atoms, 245 k-points, 52,920-point k-mesh for the optics, 53 bands): 80 s on 16 vCPUs (Intel Xeon).", "r²SCAN single point with independent-particle optics (6 atoms, 150 k-points, 75-point k-mesh for the optics, 53 bands, k·p interpolation between the k-points): 25 s on 4 vCPUs (Intel Xeon).", "Together these used 4.8 vCPU-hours."]}}